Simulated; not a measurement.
{"material": "amorphous SiO₂/largely crystalline HfO₂ with an oxide layer of 75% W and 25% Pb", "family": "dipole layers between amorphous silica and largely crystalline hafnia", "design": {"dopant": "Pb", "codopant": "W", "share": 75}, "added_cations_1e14_per_cm2": {"Pb": 1.81, "W": 5.44}, "method": "Learned potentials made this structure. NEP89 quenched the two films, and PET-MAD relaxed them, and then, with every mass set to 25 u, melted the middle of the stack at 5000 K, held it at 3200 K for 4.5 ps, cooled it to 1400 K in 9 ps and then to 100 K, and relaxed it. r²SCAN at 500 eV (PAW, Γ point, dipole correction) then relaxed it for up to 12 steps, towards 0.12 eV/Å. Atoms tagged 0 stayed where the potentials put them, and those tagged 2 moved as one body. The undoped stacks' and crystalline oxides' values were calculated beforehand in the DFT code, with the same PAW files. A threshold shift is the vacuum step of a blank, which is the same stack with a layer of HfO₂, less this stack's.", "check_against_measurements": "This method missed its check: for six elements, differences between mean shifts were 0.32 V off, where 0.25 was allowed and predicting no change gives 0.44. That supports a large change's direction, and not its size. The other quantities are unchecked. No measured shift was compared for Pb. No measured shift was compared for W.", "limits": "There is no silicon channel, gate metal or fixed charge, and the layer was put at the interface by hand. The potentials have no explicit long-range electrostatics. PET-MAD's energies favour large dipoles more than r²SCAN's do, so it probably exaggerates differences between layers. The slab's free faces can set its gap. The melt's height is fixed by an assumed volume for each oxide, which the added thickness mostly repeats.", "note": "This is one small glass. Its step scatters from glass to glass by 0.6 to 1.2 V, depending on the layer, so only the mean of many is a prediction. A state's shares are as the DFT code divides it among the atoms, and another division would give other shares.", "zero_of_the_shifts": "The blank only adds HfO₂ to HfO₂, which should shift nothing, yet its vacuum step lies 0.26 ± 0.05 V from that of the stack with no layer, for an unknown cause. So the zero of these shifts is unsure by about that much, and those from the blank were mostly more negative than the measured ones.", "threshold_shift_of_all_cells_V": {"mean": -0.523, "standard_error": 0.065, "cells": 128, "mean_from_the_stack_with_no_layer": -0.258}, "r2SCAN": {"vacuum_step_hafnia_less_silica_eV": -0.305, "slab_gap_eV": 3.061, "highest_filled_state_shares": {"Si": 0.0, "O": 0.95, "Hf": 0.05, "Pb": 0.0, "W": 0.0}, "lowest_empty_state_shares": {"Si": 0.01, "O": 0.38, "Hf": 0.04, "Pb": 0.01, "W": 0.57}, "threshold_shift_V": -0.091, "largest_force_left_eV_per_angstrom": 0.103, "dopants": {"Pb": {"effective_coordination_number": 4.22, "oxygen_bond_angstrom": 2.385, "share_of_its_oxygens_on_Si": 0.44, "share_of_its_oxygens_on_Hf": 0.11}, "W": {"effective_coordination_number": 4.79, "oxygen_bond_angstrom": 1.855, "share_of_its_oxygens_on_Si": 0.14, "share_of_its_oxygens_on_Hf": 0.64}}, "Si_O_Si_bridges": 45, "oxygens_on_one_Si": 6, "O_O_bonds": 0}, "structure_from_the_learned_potentials": {"cell_angstrom": [10.5, 10.5, 31.0], "elements": "Si O O Si Si Si Si O O Si Si O Si O O O O O O Si O O Si O O O O Si O Si O Si O O O O O O Si O O O Si O Si O Si Si O Si O Si Si O O Si O O O O O O O Si O Si O O O O O O O O O O Hf O O O O O O Hf Hf O Hf Hf Hf Hf O Hf O O Hf Hf Hf O O O O O O Hf Hf O O O O O O O Hf O O Hf O O O O O Hf O Hf O O O O O O O Hf O Hf O Hf Hf O O O Hf O Hf Hf O O Pb O O W O W O O O O O W O O W O W O O O W O O O Pb O", "tags": "1110011111001010100011011001101010001010101110000111001010011011011101011112112112111111121112112111212211211121221112212111221212211211211122111111111111111111111111111111", "positions_angstrom": [[9.352, 0.886, 13.471], [4.589, 4.636, 10.44], [3.395, 8.684, 11.778], [3.596, 3.694, 6.408], [5.059, 10.08, 8.228], [7.404, 5.911, 12.95], [1.868, 5.678, 12.609], [9.706, 0.0, 12.163], [8.778, 2.245, 12.809], [1.88, 8.701, 12.391], [6.963, 6.134, 7.995], [6.933, 4.547, 8.286], [9.958, 9.676, 10.814], [4.485, 0.013, 5.017], [5.964, 5.206, 12.752], [4.47, 0.942, 7.531], [2.377, 1.488, 12.494], [0.477, 1.61, 7.675], [4.698, 9.013, 7.08], [1.615, 8.083, 6.866], [3.417, 5.305, 12.721], [10.203, 5.745, 9.158], [4.222, 6.594, 6.36], [7.721, 3.536, 10.671], [7.712, 6.777, 11.618], [10.227, 4.294, 7.017], [6.672, 10.283, 8.394], [4.59, 9.483, 11.071], [4.619, 2.961, 12.434], [5.058, 1.201, 6.014], [8.567, 4.77, 12.866], [3.952, 9.093, 5.616], [10.144, 0.111, 9.526], [4.401, 7.62, 5.08], [2.312, 8.982, 5.657], [0.42, 6.954, 6.794], [1.604, 7.217, 13.01], [8.428, 6.353, 7.292], [4.36, 3.335, 9.459], [5.656, 6.439, 7.103], [0.815, 8.84, 11.15], [4.059, 3.789, 7.955], [3.746, 1.796, 11.722], [3.366, 2.29, 10.215], [7.171, 3.22, 9.194], [4.502, 2.638, 5.564], [7.608, 0.792, 7.495], [0.862, 3.185, 7.492], [8.03, 2.126, 8.367], [7.308, 7.909, 10.585], [1.689, 9.741, 13.594], [0.557, 4.648, 10.028], [9.959, 5.845, 7.533], [2.048, 3.235, 6.392], [8.632, 8.814, 10.449], [10.395, 0.1, 7.928], [6.859, 7.191, 9.218], [1.39, 3.783, 8.918], [3.802, 5.15, 5.759], [4.244, 9.663, 9.521], [4.713, 0.463, 11.735], [8.996, 0.065, 7.066], [10.205, 3.667, 10.996], [4.677, 4.543, 12.082], [0.916, 9.347, 7.667], [8.834, 3.541, 11.855], [5.75, 2.509, 9.426], [6.039, 8.762, 11.202], [6.688, 1.162, 6.179], [1.488, 5.458, 11.058], [2.917, 7.122, 7.275], [7.539, 6.876, 14.214], [3.925, 10.374, 22.016], [9.919, 2.36, 20.922], [10.0, 9.867, 21.151], [6.7, 0.285, 25.983], [6.183, 3.059, 19.54], [6.276, 1.968, 17.722], [8.63, 6.061, 24.343], [10.132, 5.92, 18.759], [7.958, 3.709, 19.056], [9.894, 4.021, 23.601], [3.884, 0.442, 14.583], [0.27, 0.672, 19.884], [0.314, 7.587, 17.647], [6.22, 6.033, 23.126], [9.825, 3.906, 19.482], [5.664, 5.878, 21.234], [0.127, 2.356, 22.765], [5.227, 5.861, 24.852], [9.045, 7.575, 22.22], [5.617, 2.188, 22.846], [4.246, 8.394, 17.462], [3.54, 9.452, 24.811], [5.526, 9.584, 20.899], [10.305, 5.956, 22.967], [7.566, 7.639, 23.636], [3.802, 2.559, 21.933], [2.086, 0.991, 19.046], [4.721, 7.594, 20.198], [6.612, 4.862, 25.826], [2.938, 6.187, 18.727], [0.332, 7.562, 24.106], [5.46, 9.904, 24.792], [2.595, 9.779, 17.946], [6.474, 8.309, 22.035], [7.374, 2.728, 23.893], [3.225, 7.811, 22.364], [4.902, 6.124, 16.63], [1.784, 8.398, 19.191], [1.952, 2.524, 23.727], [0.679, 6.888, 21.198], [2.704, 0.596, 23.555], [6.025, 7.932, 24.963], [1.976, 8.147, 16.505], [9.096, 6.856, 20.294], [3.587, 5.294, 21.196], [6.345, 0.317, 23.175], [4.586, 4.148, 23.829], [10.218, 2.115, 18.479], [3.473, 6.592, 25.354], [2.976, 4.15, 22.852], [1.616, 3.97, 19.762], [5.509, 6.945, 18.37], [8.508, 9.318, 24.254], [9.852, 0.853, 23.698], [7.122, 7.38, 17.241], [8.864, 2.448, 25.932], [6.759, 9.239, 19.134], [1.8, 5.687, 23.32], [4.42, 1.338, 24.379], [10.371, 1.194, 16.696], [6.148, 3.882, 21.408], [8.142, 0.977, 24.813], [2.39, 2.806, 14.772], [10.136, 9.285, 23.04], [8.266, 4.104, 25.028], [5.827, 1.307, 20.745], [1.58, 1.082, 21.61], [4.081, 2.798, 19.242], [2.423, 7.72, 24.11], [1.418, 9.651, 23.859], [3.446, 1.212, 20.465], [2.558, 7.145, 20.628], [7.122, 6.465, 19.936], [4.129, 10.126, 19.386], [5.941, 9.823, 14.026], [8.611, 0.203, 17.404], [0.364, 3.226, 16.234], [7.839, 8.975, 17.69], [0.439, 10.052, 17.981], [3.638, 7.263, 15.967], [9.409, 5.041, 21.177], [2.641, 4.041, 17.163], [6.626, 9.845, 16.387], [0.525, 5.872, 16.294], [9.21, 8.346, 18.904], [7.137, 1.267, 16.321], [4.284, 8.071, 14.59], [1.887, 0.574, 16.248], [1.387, 4.482, 15.516], [6.171, 1.582, 14.906], [3.094, 4.367, 18.833], [8.601, 2.246, 16.03], [2.822, 5.78, 15.266], [9.372, 8.318, 16.454], [2.264, 1.015, 14.388], [0.128, 1.167, 14.469], [0.976, 4.802, 13.702], [5.163, 4.961, 19.073], [9.376, 8.127, 14.233], [8.352, 10.468, 14.365]]}, "structure_after_r2SCAN": {"cell_angstrom": [10.5, 10.5, 31.0], "elements": "Si O O Si Si Si Si O O Si Si O Si O O O O O O Si O O Si O O O O Si O Si O Si O O O O O O Si O O O Si O Si O Si Si O Si O Si Si O O Si O O O O O O O Si O Si O O O O O O O O O O Hf O O O O O O Hf Hf O Hf Hf Hf Hf O Hf O O Hf Hf Hf O O O O O O Hf Hf O O O O O O O Hf O O Hf O O O O O Hf O Hf O O O O O O O Hf O Hf O Hf Hf O O O Hf O Hf Hf O O Pb O O W O W O O O O O W O O W O W O O O W O O O Pb O", "tags": "1110011111001010100011011001101010001010101110000111001010011011011101011112112112111111121112112111212211211121221112212111221212211211211122111111111111111111111111111111", "positions_angstrom": [[9.362, 0.813, 13.462], [4.579, 4.599, 10.451], [3.444, 8.611, 11.782], [3.596, 3.694, 6.408], [5.059, 10.08, 8.228], [7.391, 5.865, 12.92], [1.855, 5.604, 12.62], [9.721, -0.084, 12.165], [8.81, 2.178, 12.787], [1.921, 8.628, 12.381], [6.963, 6.134, 7.995], [6.933, 4.547, 8.286], [9.998, 9.619, 10.809], [4.485, 0.013, 5.017], [5.944, 5.167, 12.771], [4.47, 0.942, 7.531], [2.388, 1.429, 12.513], [0.477, 1.61, 7.675], [4.698, 9.013, 7.08], [1.615, 8.083, 6.866], [3.398, 5.22, 12.733], [10.198, 5.738, 9.158], [4.222, 6.594, 6.36], [7.692, 3.504, 10.685], [7.693, 6.65, 11.535], [10.227, 4.294, 7.017], [6.672, 10.283, 8.394], [4.621, 9.438, 11.068], [4.631, 2.904, 12.434], [5.058, 1.201, 6.014], [8.541, 4.707, 12.892], [3.952, 9.093, 5.616], [10.145, 0.075, 9.528], [4.401, 7.62, 5.08], [2.312, 8.982, 5.657], [0.42, 6.954, 6.794], [1.618, 7.153, 13.004], [8.428, 6.353, 7.292], [4.35, 3.31, 9.458], [5.656, 6.439, 7.103], [0.873, 8.807, 11.128], [4.059, 3.789, 7.955], [3.746, 1.747, 11.726], [3.366, 2.253, 10.218], [7.161, 3.214, 9.194], [4.502, 2.638, 5.564], [7.608, 0.792, 7.495], [0.862, 3.185, 7.492], [8.03, 2.126, 8.367], [7.333, 7.861, 10.577], [1.722, 9.661, 13.588], [0.541, 4.633, 10.027], [9.959, 5.845, 7.533], [2.048, 3.235, 6.392], [8.686, 8.725, 10.474], [10.395, 0.1, 7.928], [6.854, 7.217, 9.187], [1.39, 3.783, 8.918], [3.802, 5.15, 5.759], [4.264, 9.626, 9.521], [4.717, 0.416, 11.728], [8.996, 0.065, 7.066], [10.174, 3.649, 10.976], [4.67, 4.488, 12.091], [0.916, 9.347, 7.667], [8.819, 3.494, 11.858], [5.743, 2.491, 9.404], [6.081, 8.731, 11.204], [6.688, 1.162, 6.179], [1.473, 5.421, 11.065], [2.917, 7.122, 7.275], [7.519, 6.91, 14.124], [3.895, 10.246, 22.026], [9.878, 2.23, 20.931], [9.964, 9.754, 21.173], [6.677, 0.16, 25.995], [6.15, 2.914, 19.544], [6.234, 1.827, 17.72], [8.606, 5.937, 24.354], [10.116, 5.798, 18.781], [7.93, 3.568, 19.076], [9.871, 3.896, 23.613], [3.9, 0.343, 14.564], [0.23, 0.549, 19.896], [0.289, 7.453, 17.651], [6.19, 5.919, 23.13], [9.791, 3.779, 19.503], [5.638, 5.72, 21.249], [0.101, 2.227, 22.777], [5.204, 5.737, 24.864], [9.024, 7.45, 22.236], [5.598, 2.063, 22.848], [4.224, 8.255, 17.474], [3.517, 9.328, 24.822], [5.494, 9.445, 20.913], [10.284, 5.827, 22.993], [7.543, 7.515, 23.648], [3.771, 2.424, 21.948], [2.047, 0.835, 19.064], [4.703, 7.465, 20.222], [6.589, 4.738, 25.838], [2.947, 6.057, 18.743], [0.309, 7.438, 24.118], [5.437, 9.779, 24.804], [2.576, 9.64, 17.96], [6.476, 8.207, 22.049], [7.35, 2.603, 23.905], [3.223, 7.665, 22.379], [4.877, 5.983, 16.671], [1.758, 8.253, 19.19], [1.928, 2.4, 23.739], [0.662, 6.786, 21.224], [2.681, 0.472, 23.567], [6.002, 7.808, 24.974], [1.958, 7.994, 16.514], [9.075, 6.746, 20.316], [3.56, 5.155, 21.202], [6.322, 0.192, 23.187], [4.562, 4.024, 23.841], [10.236, 2.01, 18.472], [3.45, 6.468, 25.366], [2.952, 4.014, 22.876], [1.594, 3.846, 19.824], [5.486, 6.812, 18.403], [8.485, 9.194, 24.266], [9.829, 0.728, 23.71], [7.089, 7.25, 17.255], [8.841, 2.324, 25.944], [6.743, 9.118, 19.139], [1.777, 5.563, 23.332], [4.397, 1.214, 24.391], [10.351, 1.075, 16.708], [6.129, 3.734, 21.419], [8.119, 0.853, 24.825], [2.403, 2.718, 14.795], [10.114, 9.161, 23.064], [8.243, 3.98, 25.039], [5.792, 1.176, 20.748], [1.548, 0.976, 21.615], [4.045, 2.654, 19.231], [2.4, 7.596, 24.122], [1.395, 9.527, 23.87], [3.411, 1.083, 20.469], [2.535, 7.01, 20.643], [7.104, 6.328, 19.968], [4.092, 9.986, 19.402], [5.943, 9.673, 14.033], [8.584, 0.086, 17.429], [0.321, 3.107, 16.187], [7.82, 8.842, 17.692], [0.418, 9.912, 17.969], [3.626, 7.119, 15.985], [9.397, 4.924, 21.185], [2.554, 3.923, 17.212], [6.628, 9.711, 16.365], [0.492, 5.746, 16.286], [9.187, 8.219, 18.908], [7.12, 1.139, 16.326], [4.292, 7.916, 14.608], [1.885, 0.467, 16.249], [1.357, 4.361, 15.505], [6.173, 1.464, 14.905], [3.061, 4.234, 18.871], [8.583, 2.121, 16.049], [2.806, 5.642, 15.278], [9.337, 8.196, 16.455], [2.277, 0.919, 14.402], [0.14, 1.056, 14.461], [0.952, 4.717, 13.688], [5.141, 4.819, 19.108], [9.405, 8.064, 14.224], [8.359, 10.389, 14.356]]}, "run_times": ["melt and quench of 2 cells with the learned potential PET-MAD, 64 runs (172 atoms): 2,232 to 5,396 s each on 4 vCPUs (AMD EPYC, Intel Xeon).", "r²SCAN relaxation, 128 runs (172 atoms): 120 to 1,000 s each on 16 vCPUs (AMD EPYC, Intel Xeon).", "HSE06 single point, 4 runs (172 atoms): 479 to 562 s each on 16 vCPUs (AMD EPYC)."]}